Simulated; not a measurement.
{"formula": "SrPH", "space_group": "R3m", "property": "band gap", "method": {"name": "HSE06, without phonons or spin–orbit coupling, but for the values that name the coupling", "program": "dft", "known_error": "In our tests on 150 semiconductors to which it gave 1 to 4 eV, HSE06 missed the measured gap by 0.3 eV on average, and was up to about 1 eV too narrow in ionic ones."}, "notes": ["Coordinates of k are in the reciprocal axes of the conventional cell."], "structure": {"cell": {"a": 4.658, "c": 10.025}, "sites": [["Sr", "3a", 0, 0, 0], ["P", "3a", 0, 0, 0.4995], ["H", "3a", 0, 0, 0.356]], "relaxed_in": "r²SCAN", "starting_structure": "a calculated one from the Open Quantum Materials Database"}, "values": {"band_gap_eV": 1.55, "gap_type": "indirect", "valence_top_at": "Γ", "conduction_bottom_at": "zone-boundary point k = (0, 0.5, 1)", "least_direct_gap_eV": 2.54, "least_direct_gap_at": "zone-boundary point k = (0, 0.5, 1)", "band_gap_with_spin_orbit_eV": 1.52}, "ground_state": {"method": "r²SCAN", "program": "dft", "energy_above_hull_meV_per_atom": 0, "band_gap_eV": 1.14, "magnetic_order": "none"}, "notes_on_the_results": {"notes": ["The gap with spin–orbit coupling is HSE06's, less the 0.03 eV that the coupling takes from the gap in r²SCAN on this structure."]}, "run_times": {"this_property": ["HSE06 single point with band energies (3 atoms, 7×7×7 k-mesh, bands at 1 k-point): 9 s on 16 vCPUs (Intel Xeon).", "r²SCAN+SOC single point with band energies (3 atoms, 175 k-points, with a search for the band edges over many further k-points): 7 s on 4 vCPUs (AMD EPYC).", "Together these used 2.9 vCPU-minutes.", "Of these, the runs added for a study of the band edges with spin–orbit coupling (methods run: r²SCAN+SOC) used 28 vCPU-seconds.", "A calculation may also rest on runs that weren't added for it."]}}